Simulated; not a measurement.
{"material": "amorphous SiO₂/largely crystalline HfO₂ with an oxide layer of 50% Ce and 50% Cs, at 3.6×10¹⁴ cations/cm²", "family": "thinner and thicker dipole layers between amorphous silica and largely crystalline hafnia", "design": {"dopant": "Ce", "codopant": "Cs", "share": 50, "cations": 4}, "added_cations_1e14_per_cm2": {"Ce": 1.81, "Cs": 1.81}, "method": "Learned potentials made this structure. NEP89 quenched the two films, and PET-MAD relaxed them, and then, with every mass set to 25 u, melted the middle of the stack at 5000 K, held it at 3200 K for 4.5 ps, cooled it to 1400 K in 9 ps and then to 100 K, and relaxed it. r²SCAN at 500 eV (PAW, Γ point, dipole correction) then relaxed it for up to 12 steps, towards 0.12 eV/Å. Atoms tagged 0 stayed where the potentials put them, and those tagged 2 moved as one body. The undoped stacks' and crystalline oxides' values were calculated beforehand in the DFT code, with the same PAW files. A threshold shift is the vacuum step of a blank, which is the same stack with a layer of HfO₂, less this stack's. The blank's layer has as many cations as this one. What HSE06 adds to the blank is taken from a blank with eight. No cell was tested for whether bonds still join the silica to the hafnia.", "check_against_measurements": "At this dose the method failed its check. With La, Al and Y, mean shifts from the blank were 0.165 V off, where predicting no shift gives 0.166, though the three came out in the measured order. From the stack with no layer, which wasn't the check's zero, they were 0.05 V off. The measured values were interpolated or scaled from other doses, and the other elements and quantities are unchecked at this one. No measured shift was compared for Ce. No measured shift was compared for Cs.", "limits": "There is no silicon channel, gate metal or fixed charge, and the layer was put at the interface by hand. The potentials have no explicit long-range electrostatics. PET-MAD's energies favour large dipoles more than r²SCAN's do, so it probably exaggerates differences between layers. The slab's free faces can set its gap. The melt's height is fixed by an assumed volume for each oxide, which the added thickness mostly repeats.", "note": "This is one small glass. Its step scatters from glass to glass by 0.6 to 1.2 V, depending on the layer, so only the mean of many is a prediction. A state's shares are as the DFT code divides it among the atoms, and another division would give other shares.", "zero_of_the_shifts": "The blank only adds HfO₂ to HfO₂, which should shift nothing, yet its vacuum step lies 0.21 ± 0.05 V from that of the stack with no layer, for an unknown cause. So the zero of these shifts is unsure by about that much, and those from the blank were mostly more negative than the measured ones.", "threshold_shift_of_all_cells_V": {"mean": -0.886, "standard_error": 0.075, "cells": 119, "mean_from_the_stack_with_no_layer": -0.658}, "r2SCAN": {"vacuum_step_hafnia_less_silica_eV": -1.29, "slab_gap_eV": 1.027, "highest_filled_state_shares": {"O": 0.95, "Si": 0.04, "Hf": 0.0, "Ce": 0.0, "Cs": 0.01}, "lowest_empty_state_shares": {"O": 0.03, "Si": 0.0, "Hf": 0.0, "Ce": 0.97, "Cs": 0.0}, "threshold_shift_V": -0.79, "largest_force_left_eV_per_angstrom": 0.087, "dopants": {"Ce": {"effective_coordination_number": 3.83, "oxygen_bond_angstrom": 2.136, "share_of_its_oxygens_on_Si": 0.57, "share_of_its_oxygens_on_Hf": 0.29}, "Cs": {"effective_coordination_number": 7.49, "oxygen_bond_angstrom": 3.216, "share_of_its_oxygens_on_Si": 0.69, "share_of_its_oxygens_on_Hf": 0.44}}, "Si_O_Si_bridges": 44, "oxygens_on_one_Si": 8, "O_O_bonds": 0}, "structure_from_the_learned_potentials": {"cell_angstrom": [10.5, 10.5, 28.0], "elements": "O O O O O Si O Si O O O O Si O Si O Si O Si O O O O Si O Si Si Si O Si O O O Si O Si Si O Si Si O O Si O O Si O Si O O O O O O O Si Si O O O O Si O O O O O O Si O O Si O Hf O O O O Hf Hf O O Hf O O Hf O O Hf O Hf O O O O O Hf O Hf O O O O O O O Hf O O O Hf Hf Hf O O Hf O Hf Hf O O O Hf Hf Hf O O O O O O Hf Hf Hf O O Hf O O O O O O Hf Ce O O O O Ce Cs O Cs", "tags": "000101110101011001100000000101101110000000101101110011000101111110111101122221211211221121212222121122221221211221121212221111222112111211111212111111111", "positions_angstrom": [[1.98, 3.914, 7.781], [7.871, 2.614, 7.899], [5.545, 5.747, 6.403], [5.006, 8.266, 10.202], [4.013, 0.08, 5.823], [3.072, 2.662, 12.969], [3.951, 4.73, 10.451], [2.402, 4.804, 11.043], [9.98, 6.447, 5.021], [0.32, 10.282, 13.472], [4.756, 4.007, 8.171], [4.827, 10.413, 11.784], [0.583, 4.335, 8.511], [7.15, 9.648, 9.724], [4.026, 9.125, 11.193], [0.914, 9.46, 8.761], [7.845, 2.907, 6.284], [2.254, 3.332, 11.752], [1.906, 0.113, 9.343], [8.814, 4.104, 5.763], [8.344, 1.584, 5.449], [6.611, 7.559, 8.08], [1.002, 4.284, 5.367], [5.262, 9.753, 6.439], [1.362, 9.98, 6.247], [8.335, 0.04, 5.971], [10.143, 5.045, 5.862], [9.559, 0.718, 12.958], [5.351, 8.254, 5.816], [7.927, 2.98, 9.483], [8.712, 10.168, 11.909], [2.798, 0.661, 8.075], [1.535, 1.175, 15.503], [7.808, 0.239, 10.715], [4.72, 2.435, 12.715], [9.176, 7.733, 5.66], [5.084, 4.227, 6.601], [10.095, 8.07, 6.956], [2.203, 3.553, 6.193], [0.196, 9.522, 7.312], [6.27, 3.27, 6.033], [4.989, 9.603, 8.026], [5.191, 1.442, 11.499], [9.394, 0.018, 7.226], [8.686, 1.304, 9.79], [4.915, 3.661, 9.706], [2.123, 1.965, 5.888], [3.909, 9.62, 15.573], [8.725, 1.24, 14.186], [6.542, 3.7, 9.942], [6.756, 10.362, 6.31], [8.835, 9.25, 5.042], [4.622, 8.196, 15.372], [2.639, 9.52, 14.53], [10.26, 2.956, 8.683], [2.582, 0.539, 6.475], [6.294, 7.138, 6.533], [2.795, 9.798, 10.405], [7.734, 7.048, 5.852], [4.916, 0.416, 15.54], [10.122, 1.877, 11.939], [1.675, 0.294, 14.18], [9.016, 3.553, 10.526], [2.282, 5.87, 12.226], [0.997, 1.259, 10.001], [10.331, 5.324, 7.464], [4.542, 2.128, 10.167], [1.187, 4.936, 9.931], [10.148, 2.192, 10.291], [6.791, 1.351, 11.333], [3.7, 4.014, 5.785], [5.97, 8.749, 9.014], [8.712, 7.596, 19.345], [1.742, 7.334, 21.451], [5.239, 0.651, 22.979], [10.491, 0.965, 21.152], [5.238, 3.458, 22.917], [1.885, 4.815, 18.621], [8.742, 2.084, 21.446], [5.346, 0.992, 17.501], [10.33, 7.627, 17.346], [1.739, 0.652, 22.974], [3.574, 3.613, 18.77], [3.102, 3.571, 14.298], [5.243, 8.712, 22.925], [5.243, 7.336, 21.455], [10.309, 5.124, 17.215], [1.752, 10.116, 19.036], [3.492, 10.0, 22.55], [8.729, 4.843, 19.175], [10.493, 10.002, 22.548], [8.724, 10.135, 19.179], [3.491, 0.966, 21.159], [8.742, 5.899, 22.976], [5.237, 5.898, 22.978], [6.996, 8.744, 20.974], [1.633, 1.052, 17.506], [10.491, 6.218, 21.156], [8.753, 1.031, 17.678], [5.271, 4.898, 19.172], [1.74, 5.898, 22.972], [3.491, 6.219, 21.156], [1.738, 3.459, 22.911], [6.991, 6.219, 21.163], [2.47, 1.19, 13.087], [3.485, 3.488, 20.961], [10.489, 4.748, 22.541], [5.295, 7.596, 19.328], [10.491, 8.739, 20.97], [10.427, 2.369, 17.371], [0.044, 3.751, 18.792], [3.487, 4.748, 22.542], [5.24, 2.084, 21.45], [5.223, 5.445, 14.46], [3.459, 7.188, 17.606], [6.993, 10.002, 22.554], [5.298, 2.321, 19.27], [1.74, 2.083, 21.443], [6.985, 8.985, 18.849], [1.745, 8.71, 22.92], [8.74, 3.46, 22.915], [10.486, 3.49, 20.958], [1.505, 6.414, 17.371], [5.322, 6.302, 17.7], [10.48, 9.009, 18.862], [5.15, 10.046, 18.89], [6.989, 3.493, 20.964], [6.992, 0.969, 21.165], [8.743, 8.711, 22.928], [3.2, 9.888, 17.054], [10.382, 10.367, 17.309], [6.99, 4.749, 22.547], [6.974, 3.695, 18.826], [3.397, 8.811, 18.853], [8.656, 2.32, 19.259], [8.746, 0.652, 22.976], [8.692, 6.29, 17.784], [4.201, 4.643, 16.957], [7.035, 5.08, 17.227], [1.895, 6.359, 15.426], [3.548, 2.106, 17.366], [3.5, 8.742, 20.969], [3.737, 8.162, 12.414], [8.743, 7.338, 21.456], [3.313, 6.795, 13.952], [1.625, 7.592, 19.273], [1.745, 2.374, 19.25], [7.118, 10.345, 17.271], [6.878, 2.374, 17.198], [5.059, 3.685, 15.245], [10.404, 3.88, 14.334], [7.02, 7.572, 17.373], [7.336, 9.038, 14.508]]}, "structure_after_r2SCAN": {"cell_angstrom": [10.5, 10.5, 28.0], "elements": "O O O O O Si O Si O O O O Si O Si O Si O Si O O O O Si O Si Si Si O Si O O O Si O Si Si O Si Si O O Si O O Si O Si O O O O O O O Si Si O O O O Si O O O O O O Si O O Si O Hf O O O O Hf Hf O O Hf O O Hf O O Hf O Hf O O O O O Hf O Hf O O O O O O O Hf O O O Hf Hf Hf O O Hf O Hf Hf O O O Hf Hf Hf O O O O O O Hf Hf Hf O O Hf O O O O O O Hf Ce O O O O Ce Cs O Cs", "tags": "000101110101011001100000000101101110000000101101110011000101111110111101122221211211221121212222121122221221211221121212221111222112111211111212111111111", "positions_angstrom": [[1.98, 3.914, 7.781], [7.871, 2.614, 7.899], [5.545, 5.747, 6.403], [4.965, 8.2, 10.181], [4.013, 0.08, 5.823], [2.916, 2.494, 12.912], [3.912, 4.63, 10.477], [2.357, 4.706, 11.036], [9.98, 6.447, 5.021], [0.144, 10.119, 13.372], [4.756, 4.007, 8.171], [4.829, 10.328, 11.759], [0.583, 4.335, 8.511], [7.089, 9.642, 9.69], [3.985, 9.06, 11.176], [0.914, 9.46, 8.761], [7.845, 2.907, 6.284], [2.146, 3.216, 11.692], [1.9, 0.113, 9.338], [8.814, 4.104, 5.763], [8.344, 1.584, 5.449], [6.611, 7.559, 8.08], [1.002, 4.284, 5.367], [5.262, 9.753, 6.439], [1.362, 9.98, 6.247], [8.335, 0.04, 5.971], [10.143, 5.045, 5.862], [9.417, 0.618, 12.912], [5.351, 8.254, 5.816], [7.897, 2.958, 9.485], [8.588, 10.092, 11.858], [2.798, 0.661, 8.075], [1.245, 1.038, 15.396], [7.732, 0.228, 10.674], [4.565, 2.322, 12.669], [9.176, 7.733, 5.66], [5.084, 4.227, 6.601], [10.095, 8.07, 6.956], [2.203, 3.553, 6.193], [0.196, 9.522, 7.312], [6.27, 3.27, 6.033], [4.989, 9.603, 8.026], [5.125, 1.371, 11.461], [9.394, 0.018, 7.226], [8.634, 1.288, 9.768], [4.888, 3.6, 9.692], [2.123, 1.965, 5.888], [3.673, 9.541, 15.512], [8.576, 1.119, 14.14], [6.508, 3.656, 9.952], [6.756, 10.362, 6.31], [8.835, 9.25, 5.042], [4.395, 8.112, 15.392], [2.394, 9.361, 14.495], [10.26, 2.956, 8.683], [2.582, 0.539, 6.475], [6.294, 7.138, 6.533], [2.789, 9.793, 10.394], [7.734, 7.048, 5.852], [4.604, 0.37, 15.406], [10.03, 1.783, 11.923], [1.473, 0.152, 14.092], [8.99, 3.519, 10.531], [2.218, 5.748, 12.234], [0.973, 1.242, 10.0], [10.331, 5.324, 7.464], [4.512, 2.051, 10.108], [1.17, 4.932, 9.926], [10.114, 2.153, 10.277], [6.729, 1.343, 11.312], [3.7, 4.014, 5.785], [5.931, 8.719, 9.008], [8.297, 7.489, 19.226], [1.306, 7.227, 21.333], [4.804, 0.544, 22.861], [10.056, 0.857, 21.035], [4.803, 3.351, 22.799], [1.454, 4.71, 18.499], [8.307, 1.977, 21.328], [4.878, 0.861, 17.459], [9.904, 7.525, 17.217], [1.304, 0.544, 22.856], [3.142, 3.529, 18.667], [2.872, 3.351, 14.267], [4.807, 8.604, 22.807], [4.807, 7.228, 21.338], [9.881, 5.016, 17.098], [1.352, 9.998, 18.87], [3.057, 9.892, 22.433], [8.289, 4.741, 19.052], [10.058, 9.894, 22.431], [8.318, 10.032, 19.057], [3.055, 0.858, 21.041], [8.306, 5.791, 22.858], [4.801, 5.79, 22.861], [6.56, 8.636, 20.856], [1.215, 0.966, 17.398], [10.056, 6.11, 21.039], [8.338, 0.916, 17.554], [4.845, 4.808, 19.049], [1.304, 5.79, 22.854], [3.055, 6.111, 21.038], [1.302, 3.351, 22.794], [6.555, 6.112, 21.046], [2.325, 1.013, 13.012], [3.049, 3.38, 20.844], [10.053, 4.64, 22.423], [4.869, 7.485, 19.198], [10.055, 8.631, 20.853], [10.022, 2.266, 17.242], [-0.388, 3.643, 18.672], [3.052, 4.641, 22.425], [4.804, 1.976, 21.332], [4.889, 5.385, 14.492], [3.028, 7.1, 17.479], [6.557, 9.894, 22.437], [4.867, 2.217, 19.168], [1.304, 1.976, 21.325], [6.577, 8.88, 18.747], [1.309, 8.602, 22.802], [8.304, 3.352, 22.797], [10.051, 3.382, 20.84], [1.075, 6.309, 17.251], [4.899, 6.227, 17.562], [10.063, 8.896, 18.738], [4.758, 9.945, 18.88], [6.554, 3.385, 20.846], [6.556, 0.862, 21.047], [8.307, 8.603, 22.81], [2.998, 9.855, 16.998], [9.969, 10.266, 17.188], [6.554, 4.641, 22.43], [6.534, 3.596, 18.712], [2.999, 8.696, 18.752], [8.226, 2.218, 19.119], [8.31, 0.545, 22.858], [8.266, 6.18, 17.668], [3.768, 4.549, 16.862], [6.595, 4.963, 17.093], [1.503, 6.285, 15.319], [3.126, 2.029, 17.274], [3.064, 8.634, 20.851], [3.632, 8.108, 12.386], [8.307, 7.23, 21.338], [3.056, 6.771, 13.955], [1.198, 7.486, 19.151], [1.306, 2.273, 19.138], [6.677, 10.257, 17.193], [6.376, 2.296, 17.072], [4.776, 3.582, 15.26], [10.16, 3.815, 14.239], [6.614, 7.467, 17.269], [7.066, 8.967, 14.375]]}, "run_times": ["melt and quench of 2 cells with the learned potential PET-MAD, 64 runs (153 atoms): 3,071 to 5,132 s each on 4 vCPUs (AMD EPYC, Intel Xeon).", "r²SCAN relaxation, 125 runs (153 atoms): 310 to 4,930 s each on 16 vCPUs (AMD EPYC, Intel Xeon).", "HSE06 single point, 4 runs (153 atoms): 398 to 984 s each on 16 vCPUs (AMD EPYC, Intel Xeon).", "r²SCAN relaxation, with no result as it passed its time limit: 21,604 s on 16 vCPUs (AMD EPYC)."]}